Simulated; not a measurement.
{"material": "amorphous SiO₂/largely crystalline HfO₂ with an oxide layer of 75% Nb and 25% Zr", "family": "dipole layers between amorphous silica and largely crystalline hafnia", "design": {"dopant": "Nb", "codopant": "Zr", "share": 25}, "added_cations_1e14_per_cm2": {"Nb": 5.44, "Zr": 1.81}, "method": "Learned potentials made this structure. NEP89 quenched the two films, and PET-MAD relaxed them, and then, with every mass set to 25 u, melted the middle of the stack at 5000 K, held it at 3200 K for 4.5 ps, cooled it to 1400 K in 9 ps and then to 100 K, and relaxed it. r²SCAN at 500 eV (PAW, Γ point, dipole correction) then relaxed it for up to 12 steps, towards 0.12 eV/Å. Atoms tagged 0 stayed where the potentials put them, and those tagged 2 moved as one body. The undoped stacks' and crystalline oxides' values were calculated beforehand in the DFT code, with the same PAW files. A threshold shift is the vacuum step of a blank, which is the same stack with a layer of HfO₂, less this stack's.", "check_against_measurements": "This method missed its check: for six elements, differences between mean shifts were 0.32 V off, where 0.25 was allowed and predicting no change gives 0.44. That supports a large change's direction, and not its size. The other quantities are unchecked. No measured shift was compared for Nb. No measured shift was compared for Zr.", "limits": "There is no silicon channel, gate metal or fixed charge, and the layer was put at the interface by hand. The potentials have no explicit long-range electrostatics. PET-MAD's energies favour large dipoles more than r²SCAN's do, so it probably exaggerates differences between layers. The slab's free faces can set its gap. The melt's height is fixed by an assumed volume for each oxide, which the added thickness mostly repeats.", "note": "This is one small glass. Its step scatters from glass to glass by 0.6 to 1.2 V, depending on the layer, so only the mean of many is a prediction. A state's shares are as the DFT code divides it among the atoms, and another division would give other shares.", "zero_of_the_shifts": "The blank only adds HfO₂ to HfO₂, which should shift nothing, yet its vacuum step lies 0.26 ± 0.05 V from that of the stack with no layer, for an unknown cause. So the zero of these shifts is unsure by about that much, and those from the blank were mostly more negative than the measured ones. This layer's mean shift is negative from the blank and positive from the stack with no layer, so the calculation doesn't show which way it moves a threshold.", "threshold_shift_of_all_cells_V": {"mean": -0.156, "standard_error": 0.06, "cells": 126, "mean_from_the_stack_with_no_layer": 0.112}, "r2SCAN": {"vacuum_step_hafnia_less_silica_eV": -2.357, "slab_gap_eV": 3.294, "highest_filled_state_shares": {"O": 0.94, "Si": 0.01, "Hf": 0.02, "Nb": 0.03, "Zr": 0.01}, "lowest_empty_state_shares": {"O": 0.31, "Si": 0.0, "Hf": 0.05, "Nb": 0.62, "Zr": 0.0}, "threshold_shift_V": 1.56, "largest_force_left_eV_per_angstrom": 0.094, "dopants": {"Nb": {"effective_coordination_number": 4.32, "oxygen_bond_angstrom": 1.901, "share_of_its_oxygens_on_Si": 0.2, "share_of_its_oxygens_on_Hf": 0.52}, "Zr": {"effective_coordination_number": 5.65, "oxygen_bond_angstrom": 2.103, "share_of_its_oxygens_on_Si": 0.08, "share_of_its_oxygens_on_Hf": 0.67}}, "Si_O_Si_bridges": 45, "oxygens_on_one_Si": 6, "O_O_bonds": 0}, "structure_from_the_learned_potentials": {"cell_angstrom": [10.5, 10.5, 29.0], "elements": "O Si O O Si O O O Si O O O Si Si O O Si O O Si Si Si O O O O O O O Si Si O O Si O Si Si O Si O O O O O O O Si O O Si O Si O Si O Si O O O Si O O O Si O O Si Si O O O O O O Hf O O Hf O Hf O Hf O O Hf O O O O O O Hf O O Hf Hf O O Hf O Hf O O O O O O Hf Hf Hf O Hf O Hf Hf O Hf O O O O Hf O O O Hf Hf O O Hf O O O Hf O O Hf O O O Hf O O O O O O O O O O O Nb O O Nb Nb O Nb O O O O Zr Nb O Zr O O Nb O", "tags": "111010011110011110000000011011011100110100001000111110100110100100001011222122221211212122112121111122112111112221121122112212211222121112221221111111111111111111111111111", "positions_angstrom": [[1.788, 9.871, 10.27], [9.581, 9.586, 11.8], [5.962, 6.157, 8.944], [5.727, 4.44, 7.135], [4.648, 8.747, 11.204], [9.86, 3.636, 5.735], [4.069, 10.345, 7.474], [7.683, 7.662, 10.335], [9.785, 1.915, 13.173], [6.859, 3.839, 9.489], [2.061, 7.316, 14.147], [3.89, 1.062, 5.131], [5.192, 7.603, 5.919], [5.8, 1.244, 10.717], [0.843, 4.808, 10.063], [3.192, 5.804, 9.018], [1.572, 6.03, 9.196], [2.062, 2.992, 5.484], [9.553, 6.292, 5.893], [6.739, 4.906, 8.292], [4.602, 10.347, 5.928], [10.162, 10.208, 6.361], [0.714, 2.523, 7.671], [4.682, 3.587, 5.047], [3.867, 2.398, 7.39], [0.44, 8.756, 12.17], [2.426, 1.29, 12.098], [0.279, 1.008, 5.564], [8.892, 2.244, 8.929], [8.462, 8.604, 9.217], [3.622, 2.554, 5.77], [1.428, 7.328, 10.164], [4.877, 2.279, 11.511], [7.325, 7.734, 11.941], [6.201, 0.14, 6.096], [4.479, 6.776, 8.763], [1.721, 8.547, 11.177], [0.622, 1.627, 10.09], [4.22, 1.172, 8.416], [3.148, 1.359, 9.568], [7.399, 4.626, 5.159], [4.439, 8.884, 5.221], [8.222, 4.952, 7.606], [5.248, 6.187, 5.125], [5.663, 1.29, 9.093], [1.017, 6.368, 7.601], [5.783, 4.693, 5.542], [9.318, 7.638, 8.229], [0.167, 5.562, 12.542], [0.001, 4.373, 11.463], [5.287, 10.242, 11.123], [1.999, 0.934, 10.589], [9.691, 0.616, 12.241], [8.778, 4.847, 6.06], [5.731, 7.96, 12.102], [7.301, 9.563, 6.599], [8.658, 9.953, 5.82], [0.229, 3.048, 12.485], [3.19, 8.546, 11.932], [10.303, 7.266, 6.985], [7.339, 1.735, 10.97], [10.142, 0.188, 7.915], [4.367, 7.405, 7.29], [8.049, 2.948, 10.114], [7.586, 9.566, 8.201], [0.325, 8.695, 6.331], [10.347, 1.604, 8.682], [0.586, 2.57, 6.056], [9.003, 3.982, 10.925], [6.732, 8.081, 6.196], [9.347, 9.553, 10.19], [4.462, 8.062, 9.758], [8.786, 9.444, 21.938], [5.286, 6.722, 22.138], [1.787, 8.196, 23.523], [7.186, 8.221, 19.633], [3.528, 1.8, 23.947], [0.033, 0.359, 22.417], [5.28, 4.192, 21.941], [0.033, 5.608, 22.424], [6.731, 2.876, 19.566], [5.288, 8.195, 23.528], [5.269, 5.31, 18.317], [8.301, 2.497, 13.558], [7.034, 0.358, 22.425], [2.875, 4.097, 12.51], [7.032, 1.797, 23.952], [0.029, 9.5, 16.2], [0.036, 9.491, 23.891], [1.784, 6.721, 22.136], [0.333, 6.71, 16.279], [8.658, 4.251, 19.777], [1.783, 1.472, 22.131], [5.218, 7.868, 18.08], [8.78, 2.944, 23.528], [1.982, 8.9, 20.019], [3.496, 2.831, 19.848], [5.429, 3.357, 13.805], [7.166, 1.538, 18.111], [7.037, 5.433, 20.255], [1.781, 2.943, 23.525], [7.04, 9.491, 23.901], [7.344, 7.166, 16.347], [9.722, 8.183, 18.535], [3.536, 7.052, 23.947], [0.888, 1.621, 17.16], [0.146, 10.258, 20.317], [5.108, 3.98, 19.871], [2.282, 1.276, 18.946], [3.622, 6.603, 18.505], [0.033, 1.797, 23.948], [3.534, 5.608, 22.422], [8.785, 6.722, 22.137], [4.515, 0.778, 16.112], [1.757, 4.256, 19.81], [8.783, 1.474, 22.135], [8.952, 4.088, 16.516], [8.375, 2.004, 16.152], [3.538, 9.494, 23.899], [0.038, 7.049, 23.952], [7.08, 0.211, 20.151], [8.825, 9.584, 19.714], [5.292, 9.442, 21.942], [5.284, 1.47, 22.138], [5.526, 0.12, 17.974], [8.787, 8.195, 23.525], [7.033, 5.607, 22.426], [2.514, 4.895, 15.115], [3.512, 5.416, 20.306], [3.533, 0.358, 22.421], [7.024, 4.24, 23.902], [1.79, 9.443, 21.938], [3.424, 0.062, 20.227], [5.28, 2.946, 23.527], [9.076, 5.56, 14.963], [1.846, 9.764, 18.244], [5.398, 9.356, 19.579], [8.775, 4.194, 21.944], [7.038, 7.048, 23.953], [1.781, 4.192, 21.942], [2.221, 3.382, 16.289], [0.026, 4.24, 23.898], [3.529, 4.243, 23.899], [2.438, 4.649, 17.929], [3.34, 1.865, 17.399], [8.286, 8.917, 12.52], [8.738, 0.192, 17.973], [10.449, 5.135, 20.264], [3.278, 2.102, 14.906], [8.901, 2.935, 18.322], [2.833, 7.406, 16.79], [1.604, 7.189, 19.002], [3.639, 2.626, 12.934], [0.303, 3.874, 15.822], [5.913, 0.794, 14.584], [10.005, 0.792, 16.359], [0.678, 8.072, 17.371], [3.798, 8.046, 20.029], [7.18, 6.114, 14.847], [5.938, 2.241, 16.628], [5.2, 6.658, 14.782], [7.052, 4.352, 15.647], [10.398, 1.32, 14.583], [6.898, 6.683, 18.337], [3.602, 7.645, 15.08], [8.538, 5.4, 18.055], [0.761, 5.673, 14.467], [3.941, 9.459, 15.327], [7.523, 6.5, 12.992], [6.722, 2.454, 14.685], [0.917, 2.533, 19.591]]}, "structure_after_r2SCAN": {"cell_angstrom": [10.5, 10.5, 29.0], "elements": "O Si O O Si O O O Si O O O Si Si O O Si O O Si Si Si O O O O O O O Si Si O O Si O Si Si O Si O O O O O O O Si O O Si O Si O Si O Si O O O Si O O O Si O O Si Si O O O O O O Hf O O Hf O Hf O Hf O O Hf O O O O O O Hf O O Hf Hf O O Hf O Hf O O O O O O Hf Hf Hf O Hf O Hf Hf O Hf O O O O Hf O O O Hf Hf O O Hf O O O Hf O O Hf O O O Hf O O O O O O O O O O O Nb O O Nb Nb O Nb O O O O Zr Nb O Zr O O Nb O", "tags": "111010011110011110000000011011011100110100001000111110100110100100001011222122221211212122112121111122112111112221121122112212211222121112221221111111111111111111111111111", "positions_angstrom": [[1.783, 9.888, 10.269], [9.619, 9.582, 11.772], [5.963, 6.155, 8.948], [5.727, 4.44, 7.135], [4.681, 8.777, 11.18], [9.86, 3.636, 5.735], [4.069, 10.345, 7.474], [7.662, 7.699, 10.299], [9.911, 1.945, 13.063], [6.863, 3.838, 9.491], [2.2, 7.267, 13.99], [3.89, 1.062, 5.131], [5.192, 7.603, 5.919], [5.849, 1.247, 10.647], [0.86, 4.811, 9.976], [3.208, 5.792, 9.006], [1.595, 6.045, 9.16], [2.062, 2.992, 5.484], [9.553, 6.292, 5.893], [6.739, 4.906, 8.292], [4.602, 10.347, 5.928], [10.162, 10.208, 6.361], [0.714, 2.523, 7.671], [4.682, 3.587, 5.047], [3.867, 2.398, 7.39], [0.467, 8.744, 12.155], [2.468, 1.332, 12.076], [0.279, 1.008, 5.564], [8.892, 2.245, 8.903], [8.472, 8.617, 9.196], [3.622, 2.554, 5.77], [1.487, 7.333, 10.154], [4.922, 2.324, 11.38], [7.346, 7.767, 11.897], [6.201, 0.14, 6.096], [4.479, 6.776, 8.763], [1.754, 8.558, 11.162], [0.632, 1.639, 10.083], [4.22, 1.172, 8.416], [3.17, 1.35, 9.575], [7.399, 4.626, 5.159], [4.439, 8.884, 5.221], [8.222, 4.952, 7.606], [5.248, 6.187, 5.125], [5.693, 1.283, 9.034], [1.017, 6.368, 7.601], [5.783, 4.693, 5.542], [9.318, 7.638, 8.229], [0.221, 5.609, 12.414], [0.041, 4.397, 11.367], [5.322, 10.266, 11.083], [2.009, 0.95, 10.583], [9.751, 0.622, 12.179], [8.778, 4.847, 6.06], [5.761, 8.023, 12.116], [7.301, 9.563, 6.599], [8.658, 9.953, 5.82], [0.334, 3.09, 12.385], [3.227, 8.609, 11.92], [10.303, 7.266, 6.985], [7.378, 1.726, 10.944], [10.142, 0.188, 7.915], [4.367, 7.405, 7.29], [8.066, 2.956, 10.088], [7.586, 9.566, 8.201], [0.325, 8.695, 6.331], [10.347, 1.604, 8.682], [0.586, 2.57, 6.056], [9.032, 3.982, 10.89], [6.732, 8.081, 6.196], [9.379, 9.54, 10.17], [4.478, 8.06, 9.76], [9.012, 9.433, 21.723], [5.513, 6.71, 21.922], [2.014, 8.184, 23.308], [7.41, 8.23, 19.425], [3.755, 1.788, 23.731], [0.26, 0.348, 22.201], [5.506, 4.181, 21.725], [0.26, 5.597, 22.208], [6.932, 2.881, 19.334], [5.515, 8.183, 23.312], [5.494, 5.316, 18.108], [8.45, 2.564, 13.45], [7.261, 0.346, 22.209], [2.931, 4.14, 12.326], [7.259, 1.786, 23.737], [0.213, 9.492, 16.022], [0.263, 9.479, 23.675], [2.011, 6.71, 21.92], [0.514, 6.683, 16.099], [8.882, 4.241, 19.558], [2.01, 1.46, 21.916], [5.446, 7.866, 17.878], [9.007, 2.933, 23.312], [2.198, 8.9, 19.794], [3.713, 2.841, 19.642], [5.559, 3.44, 13.64], [7.355, 1.522, 17.898], [7.258, 5.426, 20.053], [2.007, 2.932, 23.309], [7.266, 9.48, 23.685], [7.531, 7.171, 16.162], [9.962, 8.178, 18.368], [3.763, 7.04, 23.731], [1.077, 1.612, 16.993], [0.371, 10.277, 20.1], [5.324, 3.985, 19.656], [2.487, 1.284, 18.762], [3.85, 6.611, 18.291], [0.26, 1.785, 23.733], [3.761, 5.597, 22.206], [9.012, 6.71, 21.921], [4.676, 0.756, 15.898], [1.974, 4.28, 19.6], [9.01, 1.463, 21.919], [9.121, 4.059, 16.32], [8.528, 1.979, 15.984], [3.765, 9.482, 23.683], [0.264, 7.037, 23.736], [7.299, 0.215, 19.94], [9.047, 9.583, 19.502], [5.518, 9.43, 21.726], [5.511, 1.459, 21.923], [5.72, 0.101, 17.758], [9.014, 8.184, 23.309], [7.26, 5.595, 22.21], [2.707, 4.844, 14.908], [3.742, 5.428, 20.096], [3.76, 0.346, 22.206], [7.251, 4.228, 23.686], [2.017, 9.431, 21.722], [3.64, 0.061, 20.022], [5.507, 2.934, 23.311], [9.212, 5.504, 14.787], [2.08, 9.758, 18.023], [5.616, 9.352, 19.361], [9.002, 4.182, 21.728], [7.265, 7.036, 23.737], [2.007, 4.181, 21.726], [2.409, 3.373, 16.12], [0.253, 4.228, 23.682], [3.756, 4.231, 23.683], [2.664, 4.665, 17.725], [3.536, 1.852, 17.214], [8.318, 8.933, 12.503], [8.927, 0.17, 17.768], [10.663, 5.146, 20.058], [3.443, 2.094, 14.742], [9.114, 2.905, 18.13], [3.03, 7.4, 16.581], [1.826, 7.182, 18.799], [3.724, 2.698, 12.795], [0.492, 3.875, 15.669], [6.017, 0.834, 14.34], [10.19, 0.789, 16.194], [0.892, 8.062, 17.155], [4.015, 8.054, 19.808], [7.322, 6.079, 14.702], [6.094, 2.219, 16.429], [5.341, 6.587, 14.655], [7.188, 4.335, 15.538], [10.582, 1.365, 14.443], [7.122, 6.683, 18.144], [3.77, 7.625, 14.858], [8.755, 5.378, 17.851], [0.924, 5.624, 14.301], [4.114, 9.435, 15.125], [7.587, 6.473, 12.847], [6.828, 2.494, 14.504], [1.129, 2.568, 19.378]]}, "run_times": ["melt and quench of 2 cells with the learned potential PET-MAD, 64 runs (171 atoms): 4,089 to 6,558 s each on 4 vCPUs (AMD EPYC).", "r²SCAN relaxation, 128 runs (171 atoms): 105 to 1,025 s each on 16 vCPUs (AMD EPYC, Intel Xeon).", "HSE06 single point, 4 runs (171 atoms): 503 to 756 s each on 16 vCPUs (AMD EPYC)."]}